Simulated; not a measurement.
{"material": "amorphous SiO₂/largely crystalline HfO₂ with an oxide layer of 75% Nd and 25% Dy", "family": "dipole layers between amorphous silica and largely crystalline hafnia", "design": {"dopant": "Dy", "codopant": "Nd", "share": 75}, "added_cations_1e14_per_cm2": {"Dy": 1.81, "Nd": 5.44}, "method": "Learned potentials made this structure. NEP89 quenched the two films, and PET-MAD relaxed them, and then, with every mass set to 25 u, melted the middle of the stack at 5000 K, held it at 3200 K for 4.5 ps, cooled it to 1400 K in 9 ps and then to 100 K, and relaxed it. r²SCAN in our DFT code at 500 eV (PAW, Γ point, dipole correction) then relaxed it for up to 12 steps, towards 0.12 eV/Å. Atoms tagged 0 stayed where the potentials put them, and those tagged 2 moved as one body. The undoped stacks' and crystalline oxides' values were calculated beforehand in our DFT code, with the same PAW files. A threshold shift is the vacuum step of a blank, which is the same stack with a layer of HfO₂, less this stack's. The learned potential is poor for open 4f shells, so it melted Y in place of Dy, and only the DFT relaxation tells the two apart. There Dy is trivalent, with its 4f electrons held in the core, so their levels are left out of the gap. The learned potential is poor for open 4f shells, so it melted La in place of Nd, and only the DFT relaxation tells the two apart. There Nd is trivalent, with its 4f electrons held in the core, so their levels are left out of the gap.", "check_against_measurements": "This method missed its check: for six elements, differences between mean shifts were 0.32 V off, where 0.25 was allowed and predicting no change gives 0.44. That supports a large change's direction, and not its size. The other quantities are unchecked. Measured with Dy alone, in other stacks: about −0.25 V from a 1 nm cap, of which an unknown share reached the interface (Van Elshocht et al., Journal of Vacuum Science and Technology B 27, 209, 2009). No measured shift was compared for Nd.", "limits": "There is no silicon channel, gate metal or fixed charge, and the layer was put at the interface by hand. The potentials have no explicit long-range electrostatics. PET-MAD's energies favour large dipoles more than r²SCAN's do, so it probably exaggerates differences between layers. The slab's free faces can set its gap. The melt's height is fixed by an assumed volume for each oxide, which the added thickness mostly repeats.", "note": "This is one small glass. Its step scatters from glass to glass by 0.6 to 1.2 V, depending on the layer, so only the mean of many is a prediction. A state's shares are as our DFT code divides it among the atoms, and another division would give other shares.", "caution": "Some of these results are doubtful; see the notes after them.", "zero_of_the_shifts": "The blank only adds HfO₂ to HfO₂, which should shift nothing, yet its vacuum step lies 0.26 ± 0.05 V from that of the stack with no layer, for an unknown cause. So the zero of these shifts is unsure by about that much, and those from the blank were mostly more negative than the measured ones.", "threshold_shift_of_all_cells_V": {"mean": -0.584, "standard_error": 0.072, "cells": 128, "mean_from_the_stack_with_no_layer": -0.319}, "r2SCAN": {"vacuum_step_hafnia_less_silica_eV": -2.313, "slab_gap_eV": 3.877, "highest_filled_state_shares": {"Si": 0.03, "O": 0.94, "Hf": 0.02, "Nd": 0.0, "Dy": 0.01}, "lowest_empty_state_shares": {"Si": 0.0, "O": 0.39, "Hf": 0.61, "Nd": 0.0, "Dy": 0.0}, "threshold_shift_V": 0.697, "largest_force_left_eV_per_angstrom": 0.48, "dopants": {"Dy": {"effective_coordination_number": 5.65, "oxygen_bond_angstrom": 2.261, "share_of_its_oxygens_on_Si": 0.42, "share_of_its_oxygens_on_Hf": 0.75}, "Nd": {"effective_coordination_number": 5.63, "oxygen_bond_angstrom": 2.402, "share_of_its_oxygens_on_Si": 0.5, "share_of_its_oxygens_on_Hf": 0.5}}, "Si_O_Si_bridges": 40, "oxygens_on_one_Si": 16, "O_O_bonds": 0}, "structure_from_the_learned_potentials": {"cell_angstrom": [10.5, 10.5, 29.0], "elements": "Si O Si O O O O O O Si O O O O Si Si O Si O Si O O O O Si O Si Si O O Si O O Si Si Si O O O Si O Si O O O Si Si Si Si O O O O O O O O O O O Si Si O O Si O O Si O O O O Hf O O O O O O O O O O O Hf Hf Hf O Hf O O O O O Hf Hf O O Hf O Hf O O O Hf O O O O Hf Hf O O Hf O O O O Hf Hf O O Hf Hf O O Hf O O Hf O O O Hf Hf O O O Hf O Hf O Hf O Nd Nd O O O O O O Dy O O Nd O Dy Nd O Nd O Nd O", "tags": "11101010110010101110000110000110000010011010110111100110111000100001110011112122211211121222111221212222121122212221211121121112211112211221222211111111111111111111", "positions_angstrom": [[6.249, 9.798, 10.468], [10.466, 1.004, 10.256], [6.065, 0.634, 16.382], [9.895, 1.526, 6.024], [6.125, 0.982, 18.052], [2.95, 8.216, 5.302], [9.725, 10.156, 12.557], [3.954, 6.67, 8.727], [6.06, 2.111, 12.149], [9.12, 3.709, 12.692], [7.539, 0.433, 5.256], [5.524, 9.154, 5.227], [1.321, 7.44, 11.754], [8.316, 4.594, 7.668], [3.657, 5.72, 14.969], [4.426, 3.384, 8.55], [3.392, 0.572, 11.906], [7.25, 4.276, 8.879], [2.079, 2.398, 10.344], [0.412, 2.685, 6.567], [1.203, 8.597, 7.214], [1.874, 0.763, 8.192], [1.94, 2.366, 6.151], [7.514, 5.446, 10.002], [8.204, 5.581, 11.46], [10.326, 4.081, 6.002], [7.068, 9.426, 5.698], [8.041, 10.284, 8.297], [0.317, 2.795, 8.196], [5.321, 8.613, 9.885], [10.186, 1.011, 11.886], [9.375, 7.399, 7.248], [2.1, 6.208, 6.797], [9.219, 7.242, 5.63], [4.06, 9.236, 5.957], [2.875, 1.327, 7.002], [9.059, 2.17, 12.245], [3.12, 4.274, 8.222], [8.546, 5.795, 5.305], [5.979, 2.187, 10.564], [6.29, 9.641, 12.057], [1.636, 7.568, 6.024], [7.605, 4.462, 12.65], [5.764, 4.244, 8.197], [7.264, 2.922, 9.82], [2.537, 1.91, 11.865], [8.265, 1.59, 6.133], [4.061, 8.255, 8.965], [1.429, 7.572, 10.17], [4.657, 3.054, 10.122], [7.752, 9.83, 9.814], [0.289, 7.352, 5.097], [3.415, 0.221, 5.958], [8.177, 7.032, 12.047], [2.67, 8.572, 9.763], [9.588, 9.929, 7.961], [3.687, 4.236, 15.726], [5.698, 0.723, 9.932], [9.767, 3.791, 14.185], [7.849, 1.303, 7.712], [10.303, 8.498, 8.011], [2.657, 5.803, 8.271], [1.583, 6.113, 9.439], [7.112, 9.356, 7.33], [8.732, 4.411, 6.124], [4.313, 8.902, 7.508], [8.168, 8.371, 5.096], [1.042, 1.739, 9.256], [3.166, 2.965, 12.963], [0.045, 8.152, 9.563], [4.19, 2.051, 7.648], [7.878, 3.098, 5.631], [4.164, 10.05, 18.423], [8.075, 4.059, 16.737], [2.081, 6.022, 14.618], [5.93, 8.784, 14.51], [0.748, 4.295, 23.903], [9.301, 0.834, 18.079], [4.25, 4.296, 23.903], [0.749, 9.545, 23.904], [9.501, 1.886, 21.894], [4.297, 1.06, 20.097], [0.753, 5.969, 20.266], [7.75, 9.544, 23.903], [7.854, 9.821, 18.434], [7.569, 4.777, 18.529], [5.961, 7.408, 19.806], [4.251, 9.544, 23.903], [2.509, 7.493, 19.707], [6.0, 9.861, 22.084], [5.998, 1.888, 21.894], [9.501, 9.861, 22.083], [2.764, 3.653, 18.801], [7.784, 8.472, 19.969], [0.956, 4.76, 18.537], [2.499, 8.394, 23.474], [4.246, 7.104, 23.841], [5.737, 3.703, 18.771], [9.501, 3.144, 23.476], [0.46, 1.196, 15.795], [4.25, 5.729, 22.373], [7.752, 4.295, 23.904], [7.752, 7.102, 23.844], [4.251, 1.854, 23.85], [9.564, 7.346, 19.71], [2.499, 4.613, 22.085], [4.288, 6.1, 20.117], [2.554, 0.832, 18.16], [9.501, 4.608, 22.081], [6.0, 3.144, 23.477], [9.501, 8.393, 23.475], [9.296, 8.561, 17.92], [0.75, 7.102, 23.848], [4.251, 0.482, 22.378], [2.494, 7.14, 21.89], [6.19, 6.254, 18.07], [0.751, 1.854, 23.849], [0.468, 3.126, 19.62], [5.98, 7.841, 16.191], [1.449, 7.701, 13.679], [2.502, 1.892, 21.895], [2.728, 9.016, 14.146], [9.538, 1.788, 19.84], [2.5, 3.146, 23.478], [4.282, 8.698, 20.007], [7.676, 5.957, 20.251], [2.322, 1.978, 19.753], [6.001, 4.612, 22.085], [6.001, 7.137, 21.892], [6.166, 2.085, 19.788], [9.512, 5.788, 18.307], [0.744, 0.695, 20.266], [8.01, 3.142, 19.683], [7.751, 0.479, 22.376], [0.749, 5.731, 22.374], [7.59, 6.984, 15.591], [0.549, 4.145, 16.678], [7.75, 1.852, 23.846], [0.751, 0.481, 22.377], [0.738, 8.464, 19.651], [7.752, 5.728, 22.374], [9.503, 7.137, 21.892], [6.0, 8.394, 23.473], [2.501, 9.865, 22.086], [8.877, 2.052, 15.943], [8.118, 8.73, 13.47], [6.261, 1.846, 15.363], [5.998, 8.808, 18.102], [1.044, 1.654, 12.608], [7.702, 0.637, 20.194], [4.664, 10.332, 16.339], [9.677, 4.787, 11.584], [4.21, 5.07, 17.923], [7.444, 10.222, 16.338], [4.327, 6.681, 16.129], [5.446, 3.574, 13.691], [10.257, 7.839, 14.65], [4.483, 9.972, 13.377], [1.633, 2.958, 14.911], [2.787, 8.734, 17.97], [9.54, 5.85, 15.768], [2.303, 6.19, 18.159], [0.81, 9.841, 17.374], [4.6, 5.685, 13.691]]}, "structure_after_r2SCAN": {"cell_angstrom": [10.5, 10.5, 29.0], "elements": "Si O Si O O O O O O Si O O O O Si Si O Si O Si O O O O Si O Si Si O O Si O O Si Si Si O O O Si O Si O O O Si Si Si Si O O O O O O O O O O O Si Si O O Si O O Si O O O O Hf O O O O O O O O O O O Hf Hf Hf O Hf O O O O O Hf Hf O O Hf O Hf O O O Hf O O O O Hf Hf O O Hf O O O O Hf Hf O O Hf Hf O O Hf O O Hf O O O Hf Hf O O O Hf O Hf O Hf O Nd Nd O O O O O O Dy O O Nd O Dy Nd O Nd O Nd O", "tags": "11101010110010101110000110000110000010011010110111100110111000100001110011112122211211121222111221212222121122212221211121121112211112211221222211111111111111111111", "positions_angstrom": [[6.225, 9.838, 10.384], [10.517, 1.031, 10.261], [6.123, 1.389, 15.944], [9.895, 1.526, 6.024], [6.117, 1.514, 17.626], [2.95, 8.216, 5.302], [10.092, 10.128, 12.575], [3.954, 6.67, 8.727], [6.001, 2.123, 12.163], [9.17, 3.76, 12.446], [7.539, 0.433, 5.256], [5.524, 9.154, 5.227], [1.286, 7.566, 11.733], [8.316, 4.594, 7.668], [3.559, 6.177, 14.497], [4.426, 3.384, 8.55], [3.414, 0.628, 11.61], [7.239, 4.323, 8.867], [2.09, 2.53, 10.23], [0.412, 2.685, 6.567], [1.203, 8.597, 7.214], [1.874, 0.763, 8.192], [1.94, 2.366, 6.151], [7.426, 5.568, 9.928], [8.267, 5.661, 11.302], [10.326, 4.081, 6.002], [7.068, 9.426, 5.698], [8.041, 10.284, 8.297], [0.317, 2.795, 8.196], [5.302, 8.645, 9.856], [10.34, 1.054, 11.89], [9.375, 7.399, 7.248], [2.1, 6.208, 6.797], [9.219, 7.242, 5.63], [4.06, 9.236, 5.957], [2.875, 1.327, 7.002], [9.123, 2.137, 12.297], [3.12, 4.274, 8.222], [8.546, 5.795, 5.305], [5.996, 2.219, 10.567], [6.31, 9.744, 11.969], [1.636, 7.568, 6.024], [7.67, 4.536, 12.506], [5.764, 4.244, 8.197], [7.279, 3.005, 9.872], [2.629, 1.992, 11.684], [8.265, 1.59, 6.133], [4.037, 8.255, 8.951], [1.415, 7.59, 10.155], [4.666, 3.088, 10.137], [7.758, 9.82, 9.811], [0.289, 7.352, 5.097], [3.415, 0.221, 5.958], [8.412, 7.076, 11.974], [2.645, 8.588, 9.719], [9.588, 9.929, 7.961], [3.582, 4.682, 15.263], [5.753, 0.79, 9.853], [9.952, 4.07, 13.848], [7.849, 1.303, 7.712], [10.303, 8.498, 8.011], [2.657, 5.803, 8.271], [1.59, 6.123, 9.446], [7.112, 9.356, 7.33], [8.732, 4.411, 6.124], [4.313, 8.902, 7.508], [8.168, 8.371, 5.096], [1.059, 1.762, 9.223], [3.31, 2.992, 12.807], [0.016, 8.143, 9.557], [4.19, 2.051, 7.648], [7.878, 3.098, 5.631], [4.147, 10.615, 17.816], [8.221, 4.614, 16.312], [2.026, 6.701, 14.326], [6.069, 9.321, 14.419], [0.765, 4.895, 23.407], [9.344, 1.36, 17.634], [4.267, 4.895, 23.407], [0.766, 10.144, 23.408], [9.518, 2.486, 21.398], [4.305, 1.614, 19.606], [0.762, 6.555, 19.78], [7.767, 10.143, 23.407], [7.831, 10.414, 17.946], [7.647, 5.313, 18.059], [5.966, 7.996, 19.307], [4.268, 10.143, 23.407], [2.532, 8.067, 19.168], [6.017, 10.461, 21.588], [6.015, 2.488, 21.398], [9.518, 10.46, 21.587], [2.798, 4.186, 18.356], [7.745, 9.067, 19.494], [0.993, 5.291, 18.1], [2.516, 8.993, 22.978], [4.263, 7.703, 23.345], [5.798, 4.265, 18.292], [9.518, 3.744, 22.98], [0.466, 1.551, 15.39], [4.267, 6.328, 21.877], [7.769, 4.894, 23.408], [7.769, 7.702, 23.348], [4.268, 2.454, 23.354], [9.563, 7.928, 19.195], [2.516, 5.213, 21.589], [4.312, 6.675, 19.627], [2.542, 1.348, 17.645], [9.518, 5.208, 21.585], [6.017, 3.743, 22.981], [9.518, 8.993, 22.979], [9.222, 9.124, 17.462], [0.767, 7.702, 23.352], [4.268, 1.081, 21.882], [2.511, 7.739, 21.394], [6.237, 6.777, 17.615], [0.768, 2.453, 23.353], [0.502, 3.672, 19.172], [6.12, 8.037, 15.829], [1.39, 8.485, 13.48], [2.519, 2.491, 21.399], [2.779, 9.648, 14.006], [9.578, 2.334, 19.36], [2.517, 3.745, 22.982], [4.312, 9.289, 19.441], [7.746, 6.539, 19.753], [2.346, 2.482, 19.244], [6.018, 5.211, 21.589], [6.018, 7.736, 21.396], [6.182, 2.652, 19.311], [9.589, 6.377, 17.778], [0.764, 1.246, 19.804], [8.053, 3.691, 19.192], [7.768, 1.078, 21.88], [0.766, 6.33, 21.878], [7.736, 7.309, 15.032], [0.614, 4.553, 16.283], [7.767, 2.452, 23.35], [0.768, 1.081, 21.881], [0.755, 9.016, 19.082], [7.769, 6.328, 21.878], [9.52, 7.736, 21.396], [6.017, 8.994, 22.977], [2.518, 10.465, 21.59], [8.933, 2.546, 15.6], [8.119, 8.891, 13.232], [6.378, 2.734, 15.122], [6.029, 9.341, 17.49], [1.163, 1.812, 12.509], [7.719, 1.214, 19.72], [4.677, 11.221, 15.725], [9.654, 4.714, 11.209], [4.227, 5.562, 17.445], [7.542, 11.058, 15.843], [4.395, 7.044, 15.637], [5.376, 3.961, 13.384], [10.429, 8.436, 14.811], [4.635, 10.561, 13.282], [1.666, 3.248, 14.594], [2.836, 9.248, 17.395], [9.739, 6.187, 15.276], [2.344, 6.713, 17.684], [0.751, 10.198, 16.756], [4.467, 6.036, 13.193]]}, "notes_on_the_results": {"known_limit": "Where our DFT code holds a lanthanide's 4f shell in the core, it uses pslibrary's PAW files with an added f projector. That projector was set by agreement with VASP, so a repeat in VASP isn't wholly independent. "}, "run_times": ["melt and quench of 2 cells with the learned potential PET-MAD, 64 runs (164 atoms): 2,217 to 6,336 s each on 4 vCPUs (AMD EPYC, Intel Xeon).", "r²SCAN relaxation in our DFT code, 128 runs (164 atoms): 153 to 1,060 s each on 16 vCPUs (AMD EPYC, Intel Xeon).", "HSE06 single point in our DFT code, 4 runs (164 atoms): 430 to 1,171 s each on 16 vCPUs (AMD EPYC, Intel Xeon)."]}